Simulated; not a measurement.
{"property": "core-level binding energies and their shifts (XPS)", "surface": "bare Ir(111)", "species": "SiBr4 (silicon tetrabromide), adsorbed whole. Its Si is bonded to 1 Ir of the surface; 3 of its Br are each bonded to 1 Ir of the surface.", "structure_from": "r²SCAN+rVV10 in our DFT code relaxed it, after a search with a learned potential. It's the lowest structure found in which the adsorbate stays whole, but the search also met a lower product of a reaction. In that functional it lies at -2.03 eV from the clean slab and the free adsorbate.", "series": ["Core levels after adsorption of the compounds SiX4 on bare Ir(111), changing the ligands", "Core levels after adsorption of SiBr4 on the close-packed faces of bare metals, changing the metal"], "slab": "The slab was cut from the bulk crystal, with 4 atomic layers. The lowest 2 are held at the bulk's places. Here its cell has 64 Ir, Si and 4 Br in all, on 1.02 nm², which makes 0.98 of the added species per nm².", "definition": "A binding energy is the energy that takes one electron out of that atom's core shell, with the other electrons relaxed and the nuclei held, as in the main line of an X-ray photoelectron spectrum (XPS). It counts from the Fermi level. For a shift from a gas, the clean face's work function is added. A shift is this line less the other, so that a positive one is a higher binding energy. Its initial-state part is the change in the depth of the shell's Kohn–Sham level without a hole, and its final-state part is the rest, which is negative where the hole is better screened. Satellites, multiplets and vibrations are left out.", "method": "Plane-wave PAW DFT in VASP 6.6.1, in r²SCAN, RPBE and PBEsol, all on that one structure, with a cutoff of 450 eV, real-space projectors, Gaussian smearing of 0.15 eV, a shifted 3×3 mesh, and the Coulomb kernel cut off across the vacuum. The PAW files are Ir, Si_GW and Br_GW. Each energy is the difference of two self-consistent total energies, with and without the hole (ΔSCF). The hole is spherical and has no spin, and the rest of the core is frozen. The runs have no spin. The electron goes to the Fermi level. Our own classical correction, for a charge and its mirror image with the calculated dipole, takes out the repulsion of the hole's periodic images. Charges are Bader's, from critic2, and count the hole's own. They're only a rough guide to a shift, since a hole makes its atom's basin swell, and the border between two atoms of one element moves easily. So a species' gain of Bader electrons overstates what the hole draws from the slab, most of all where its atom is bonded to the surface. A bond here is a distance within about 0.4 Å of the sum of two covalent radii.", "scale": "The calculation gives only differences, so each functional is made to match one measured line of each element, which no shift depends on: Si 2p3/2 at 107.1 eV in SiH4 gas (our estimate from the 107.3 eV that Ozaki et al., 2016 give for Si 2p, which we take for the doublet's centre); Br 3d5/2 at 77.36 eV in HBr gas (as given by Beach, 1985); Ir 4f7/2 at 60.8 eV from the Fermi level in iridium (as given by the X-Ray Data Booklet).", "known_errors": "Our lab check was on faces of metals, clean and with atoms or small molecules. r²SCAN missed 19 measured shifts of the substrate's own top atoms by 0.07 eV on average, or 20% of their mean size (RPBE by 0.06 eV and PBEsol by 0.06 eV), and by 0.1 at most, and had the right sign in 15 of the 15 of 0.2 eV or more. It missed 34 binding energies by 0.20 eV on average, or 0.05% (RPBE by 0.26 eV and PBEsol by 0.27 eV), and by 0.7 at most. In a change of those from one species or surface to another it missed by 0.29 eV, or 23% of the changes' mean size. That met our own marks. It had no case like this one, with such a species on this sort of substrate, so these values' errors may be larger. On the molecules by which we chose the PAW files, r²SCAN's shifts differed on average from those of all-electron PySCF, whose whole core relaxes, by 0.18 eV for Si (7%; 6 molecules; 0.11 eV in the final-state part alone) and 0.08 eV for Br (3%; 4 molecules; 0.01 eV in the final-state part alone). No all-electron calculation has tested the frozen core of Ir. In tests on Al, Cu or Ru, a line moved by 0.02 eV on average and 0.07 at most with the holes twice as far apart, at the same coverage (6 holes, in PBEsol); by 0.01 eV on average and 0.02 at most with a finer k-mesh (6 holes, in PBEsol); by 0.04 eV on average and 0.14 at most with a cutoff of 600 eV and exact projectors (6 holes, in r²SCAN). At the top of a tall species the holes' distance moved one by 0.11 eV. No thicker slab of a metal was tested. No shift of a surface species from a free molecule was checked against measurements, and such a one also has the error of the face's vacuum level. The lines are for this coverage, and include the field of the species in the other cells. In three PBEsol tests outside metals, a quarter of the coverage moved a line by 0.14 to 0.37 eV, or 14 to 27% of the species' change to the vacuum level. A line also depends on its structure: bonds 0.02 Å shorter moved one molecule's Hf 4f by 0.22 eV.", "substrate": {"about": "Its own lines are of a hole in a supercell of 64 atoms of the bulk crystal, at the slab's calculated lattice. The scales' crystals have lattices of their own, so even a pure metal's line can differ a little from the one that sets its scale.", "binding_energy_eV": {"Ir 4f7/2": {"r²SCAN": 60.81, "RPBE": 60.81, "PBEsol": 60.81}}, "clean_face's_work_function_eV": {"r²SCAN": 5.56, "RPBE": 5.35, "PBEsol": 5.64}, "work_function_with_the_species_in_r²SCAN_eV": 5.37}, "lines": [{"line": "Si 2p3/2", "atom": "Si1", "which_is": "Si in SiBr4, bonded to 4 Br, and to Ir of the surface", "atoms_like_it_with_itself": 1, "bond_lengths_ang": {"Br": [2.29, 2.51, 2.52, 2.53], "surface Ir": [2.34]}, "height_over_the_clean_face's_outermost_heavy_atom_ang": 2.4, "binding_energy_eV": {"r²SCAN": 101.12, "RPBE": 101.05, "PBEsol": 101.12}, "shifts": [{"from": "free SiBr4's Si bonded to 4 Br", "eV": {"r²SCAN": -2.97, "RPBE": -2.92, "PBEsol": -2.72}, "initial-state_part_in_r²SCAN_eV": -0.14, "final-state_part_in_r²SCAN_eV": -2.83}], "in_r²SCAN": {"bader_charge_without_and_with_the_hole_e": [1.73, 0.8], "species'_gain_of_bader_electrons_with_the_hole": 1.16, "correction_for_the_hole's_images_already_included_eV": 0.0}}, {"line": "Br 3d5/2", "atom": "Br2", "which_is": "Br in SiBr4, bonded to Si, and to Ir of the surface", "atoms_like_it_with_itself": 3, "bond_lengths_ang": {"Si": [2.52], "surface Ir": [2.52]}, "height_over_the_clean_face's_outermost_heavy_atom_ang": 2.6, "binding_energy_eV": {"r²SCAN": 68.71, "RPBE": 68.8, "PBEsol": 68.78}, "shifts": [{"from": "free SiBr4's Br bonded to Si", "eV": {"r²SCAN": -2.27, "RPBE": -2.29, "PBEsol": -2.1}, "initial-state_part_in_r²SCAN_eV": 0.67, "final-state_part_in_r²SCAN_eV": -2.94}], "in_r²SCAN": {"bader_charge_without_and_with_the_hole_e": [-0.38, 0.05], "species'_gain_of_bader_electrons_with_the_hole": 0.76, "correction_for_the_hole's_images_already_included_eV": -0.01}}, {"line": "Br 3d5/2", "atom": "Br3", "which_is": "Br in SiBr4, bonded to Si", "atoms_like_it_with_itself": 1, "bond_lengths_ang": {"Si": [2.29]}, "height_over_the_clean_face's_outermost_heavy_atom_ang": 4.7, "doubt": "The hole draws much of an electron from the slab, although it lies over 4 Å above the surface. That state may be weak in a spectrum, whose main line would then lie higher.", "binding_energy_eV": {"r²SCAN": 68.73, "RPBE": 68.78, "PBEsol": 68.75}, "shifts": [{"from": "free SiBr4's Br bonded to Si", "eV": {"r²SCAN": -2.26, "RPBE": -2.3, "PBEsol": -2.13}, "initial-state_part_in_r²SCAN_eV": -0.03, "final-state_part_in_r²SCAN_eV": -2.23}], "in_r²SCAN": {"bader_charge_without_and_with_the_hole_e": [-0.61, -0.01], "species'_gain_of_bader_electrons_with_the_hole": 0.78, "correction_for_the_hole's_images_already_included_eV": -0.1}}, {"line": "Ir 4f7/2", "atom": "Ir4", "which_is": "surface Ir bonded to 9 Ir, and to Si of the species", "atoms_like_it_with_itself": 1, "bond_lengths_ang": {"Ir": "2.72 to 2.75", "species Si": [2.34]}, "height_over_the_clean_face's_outermost_heavy_atom_ang": 0.1, "binding_energy_eV": {"r²SCAN": 60.5, "RPBE": 60.5, "PBEsol": 60.49}, "shifts": [{"from": "the substrate's own line", "eV": {"r²SCAN": -0.31, "RPBE": -0.31, "PBEsol": -0.32}, "initial-state_part_in_r²SCAN_eV": -0.52, "final-state_part_in_r²SCAN_eV": 0.21}], "in_r²SCAN": {"bader_charge_without_and_with_the_hole_e": [-0.35, -0.49], "correction_for_the_hole's_images_already_included_eV": 0.0}}, {"line": "Ir 4f7/2", "atom": "Ir5", "which_is": "surface Ir bonded to 9 Ir, and to Br of the species", "atoms_like_it_with_itself": 3, "bond_lengths_ang": {"Ir": "2.70 to 2.74", "species Br": [2.51]}, "height_over_the_clean_face's_outermost_heavy_atom_ang": 0.1, "binding_energy_eV": {"r²SCAN": 60.61, "RPBE": 60.61, "PBEsol": 60.62}, "shifts": [{"from": "the substrate's own line", "eV": {"r²SCAN": -0.2, "RPBE": -0.2, "PBEsol": -0.19}, "initial-state_part_in_r²SCAN_eV": -0.29, "final-state_part_in_r²SCAN_eV": 0.09}], "in_r²SCAN": {"bader_charge_without_and_with_the_hole_e": [0.03, -0.13], "correction_for_the_hole's_images_already_included_eV": 0.0}}], "agreement_of_the_functionals": {"shifts_whose_sign_they_agree_on": 5, "shifts_whose_sign_they_disagree_on": 0, "their_mean_span": "0.13 eV, or 8% of the shifts' mean size"}, "clean_face's_top_atoms'_binding_energies_in_r²SCAN_eV": ["Ir bonded to 9 Ir, 0.0 Å deep: 60.34", "Ir bonded to 12 Ir, 2.2 Å deep: 60.96"], "structure": {"about": "In Å, with z along the outward normal. The atoms with lines are numbered, and the rest of the species and the slab's nearest atoms follow.", "cell_ang": [[10.844, 0.0, 0.0], [-5.422, 9.391, 0.0], [0.0, 0.0, 22.0]], "atoms": ["Si1 0.00 0.00 0.00", "Br2 -1.28 -2.17 0.12", "Br3 0.01 -0.01 2.29", "Ir4 0.01 -0.01 -2.34", "Ir5 2.73 -0.01 -2.39", "Br 2.53 0.02 0.12", "Br -1.25 2.17 0.12", "Ir -1.35 2.35 -2.39", "Ir -1.35 -2.37 -2.39", "Ir 4.06 0.77 -4.61", "Ir 2.72 -1.56 -4.61", "Ir 5.45 -0.01 -2.46", "Ir 4.09 -2.37 -2.46", "Ir 4.08 2.36 -2.46", "Ir 1.36 0.77 -4.61", "Ir 1.39 2.37 -2.47", "Ir 0.01 -1.57 -4.61", "Ir 1.38 -2.39 -2.47", "Ir -1.34 0.77 -4.61", "Ir -2.74 0.00 -2.47"]}, "run_times": ["the ground state of a slab in VASP, in PBEsol and then RPBE and then r²SCAN (69 atoms): 1,991 s on 16 vCPUs (AMD EPYC).", "a core hole of a slab in VASP, in PBEsol and then RPBE and then r²SCAN, 5 runs (69 atoms): 1,800 to 2,392 s each on 16 vCPUs (AMD EPYC, Intel Xeon)."]}